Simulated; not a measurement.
{"series": "the dangling bond left at site 162 in a stack of Si₃N₄ on the polar faces of Al₀.₂₅Ga₀.₇₅N, and in stacks of the same bonding, by the channel's share of Al", "what_changes": "the channel's share of Al", "about": "These values are gathered from the members' own records, and the series may have further members that aren't given here. A pair of members is compared in the methods that have both. The methods disagree on it if two put it in opposite orders, each by more than any stated margin, and it's otherwise too close to tell if one is within that margin. Signs are counted likewise. A percentage is null where the mean size is within the margin. Agreement between methods doesn't show that they're right.", "quantities": [{"quantity": "the level 0/−1, in eV over the valence edge that each member names", "methods_and_checks": ["Plane-wave PAW DFT, with waves that fade out about a cutoff of 510 eV and end at 561, the one k-point (¼, ¼, ¼) and 0.01 eV of Gaussian smearing. The meta-GGA r²SCAN and the screened hybrid HSE06 each relaxed all the atoms, at a fixed lattice. Each cell is a periodic stack of 200 to 350 atoms or so, and a charge's images are corrected for in a model of layered dielectrics. Each charge has the lowest form that a search found near that site with the charge kept at the defect. Where a level lies outside the stack's gap, one of its charges is only metastable, and may lie several eV over a form that gives its carrier to the bands. A layer's band edges are calculated apart, in the same functional on a k-mesh, and lined up by the potential at its inner atoms. They are the bulk material's, and lack a thin layer's confinement, though a monolayer's are those of the lone sheet. A crystal's have r²SCAN's shift from spin–orbit coupling, which nothing else has, and a glass's lie in the tails of its bands. Against 10 measured levels of dangling bonds at Si and SiC under SiO₂, HSE06 was 0.58 eV off on average (28% of the gap). That failed our check, as it did no better between like cases than predicting no change. On Si its +1/0 levels were on average 0.31 eV too low (28%), and its 0/−1 levels 0.13 eV too high (12%). On SiC those of a C adatom over a second-layer C, which may not be the measured centre, were 2.01 eV too high (62%). On the hollow site, which was tried afterwards, its +1/0 level was 0.43 eV too low (13%), and its 0/−1 level 0.92 eV too high (28%). Against 46 measured levels of main-group defects in bulk crystals, placed in the middle of such stacks' channels, HSE06 gave a value for 43, and was 0.13 eV off on average (7% of the gap). That missed our marks, but beat predicting no change between like cases. Against 24 measured levels of transition metals placed likewise, HSE06 was 0.18 eV off on average (13% of the gap). That passed our check. Against 9 measured levels in insulators, which are less surely assigned, HSE06 gave a value for 7, and was 0.54 eV off on average (8% of the insulator's calculated gap), mostly too low. That missed our marks, but beat predicting no change between like cases. Against 36 measured valence offsets at insulators, HSE06 was 0.73 eV off on average (36% of their size), mostly too low. That missed our marks, but beat predicting no change between like cases. HSE06's isotropic hyperfine couplings were a median of 22% from 9 measured ones. That missed our marks, but beat predicting no change between like cases."], "members": [{"member": "0%: a dangling bond on N, backed by three Ga, 1.0 Å into the GaN from interface 2, the N face, (000-1), of GaN under Si₃N₄ (at H162), from the valence edge of GaN", "HSE06": 1.32, "HISS": 1.76, "TASK": 0.79, "r²SCAN": 0.84}, {"member": "25%: a dangling bond on N, backed by two Al and one Ga, 1.0 Å into the Al₀.₂₅Ga₀.₇₅N from interface 2, the N face, (000-1), of Al₀.₂₅Ga₀.₇₅N under Si₃N₄ (at H162), from the valence edge of Al₀.₂₅Ga₀.₇₅N", "HSE06": 1.44, "HISS": 1.9, "TASK": 0.9, "r²SCAN": 0.96}], "agreement": {"margin": 0.05, "HISS against HSE06": {"on_each_member's_sign": {"agree": 2, "disagree": 0}, "on_each_pair's_order": {"agree": 1, "disagree": 0}, "mean_difference": 0.45, "mean_absolute_difference_as_percent_of_the_mean_size": 32.6, "mean_absolute_difference_in_changes_between_members_as_percent_of_their_mean_size": 16.7}, "TASK against HSE06": {"on_each_member's_sign": {"agree": 2, "disagree": 0}, "on_each_pair's_order": {"agree": 1, "disagree": 0}, "mean_difference": -0.535, "mean_absolute_difference_as_percent_of_the_mean_size": 38.8, "mean_absolute_difference_in_changes_between_members_as_percent_of_their_mean_size": 8.3}, "r²SCAN against HSE06": {"on_each_member's_sign": {"agree": 2, "disagree": 0}, "on_each_pair's_order": {"agree": 1, "disagree": 0}, "mean_difference": -0.48, "mean_absolute_difference_as_percent_of_the_mean_size": 34.8, "mean_absolute_difference_in_changes_between_members_as_percent_of_their_mean_size": 0.0}}}, {"quantity": "the formation energy of charge 0, in eV, from the site with its H, with atoms exchanged with their elements", "methods_and_checks": ["Plane-wave PAW DFT, with waves that fade out about a cutoff of 510 eV and end at 561, the one k-point (¼, ¼, ¼) and 0.01 eV of Gaussian smearing. The meta-GGA r²SCAN and the screened hybrid HSE06 each relaxed all the atoms, at a fixed lattice. Each cell is a periodic stack of 200 to 350 atoms or so, and a charge's images are corrected for in a model of layered dielectrics. Each charge has the lowest form that a search found near that site with the charge kept at the defect. Where a level lies outside the stack's gap, one of its charges is only metastable, and may lie several eV over a form that gives its carrier to the bands. A layer's band edges are calculated apart, in the same functional on a k-mesh, and lined up by the potential at its inner atoms. They are the bulk material's, and lack a thin layer's confinement, though a monolayer's are those of the lone sheet. A crystal's have r²SCAN's shift from spin–orbit coupling, which nothing else has, and a glass's lie in the tails of its bands. Against 10 measured levels of dangling bonds at Si and SiC under SiO₂, HSE06 was 0.58 eV off on average (28% of the gap). That failed our check, as it did no better between like cases than predicting no change. On Si its +1/0 levels were on average 0.31 eV too low (28%), and its 0/−1 levels 0.13 eV too high (12%). On SiC those of a C adatom over a second-layer C, which may not be the measured centre, were 2.01 eV too high (62%). On the hollow site, which was tried afterwards, its +1/0 level was 0.43 eV too low (13%), and its 0/−1 level 0.92 eV too high (28%). Against 46 measured levels of main-group defects in bulk crystals, placed in the middle of such stacks' channels, HSE06 gave a value for 43, and was 0.13 eV off on average (7% of the gap). That missed our marks, but beat predicting no change between like cases. Against 24 measured levels of transition metals placed likewise, HSE06 was 0.18 eV off on average (13% of the gap). That passed our check. Against 9 measured levels in insulators, which are less surely assigned, HSE06 gave a value for 7, and was 0.54 eV off on average (8% of the insulator's calculated gap), mostly too low. That missed our marks, but beat predicting no change between like cases. Against 36 measured valence offsets at insulators, HSE06 was 0.73 eV off on average (36% of their size), mostly too low. That missed our marks, but beat predicting no change between like cases. HSE06's isotropic hyperfine couplings were a median of 22% from 9 measured ones. That missed our marks, but beat predicting no change between like cases."], "members": [{"member": "0%: a dangling bond on N, backed by three Ga, 1.0 Å into the GaN from interface 2, the N face, (000-1), of GaN under Si₃N₄ (at H162), from the valence edge of GaN", "HSE06": 2.59, "HISS": 2.62, "r²SCAN": 2.43}, {"member": "25%: a dangling bond on N, backed by two Al and one Ga, 1.0 Å into the Al₀.₂₅Ga₀.₇₅N from interface 2, the N face, (000-1), of Al₀.₂₅Ga₀.₇₅N under Si₃N₄ (at H162), from the valence edge of Al₀.₂₅Ga₀.₇₅N", "HSE06": 2.56, "HISS": 2.6, "r²SCAN": 2.4}], "agreement": {"margin": 0.05, "all methods": {"on_each_member's_sign": {"agree": 2, "disagree": 0}, "on_each_pair's_order": {"agree": 0, "disagree": 0, "too_close_to_tell": 1}}, "HISS against HSE06": {"on_each_member's_sign": {"agree": 2, "disagree": 0}, "on_each_pair's_order": {"agree": 0, "disagree": 0, "too_close_to_tell": 1}, "mean_difference": 0.035, "mean_absolute_difference_as_percent_of_the_mean_size": 1.4, "mean_absolute_difference_in_changes_between_members_as_percent_of_their_mean_size": null}, "r²SCAN against HSE06": {"on_each_member's_sign": {"agree": 2, "disagree": 0}, "on_each_pair's_order": {"agree": 0, "disagree": 0, "too_close_to_tell": 1}, "mean_difference": -0.16, "mean_absolute_difference_as_percent_of_the_mean_size": 6.2, "mean_absolute_difference_in_changes_between_members_as_percent_of_their_mean_size": null}}}, {"quantity": "the formation energy of charge −1, in eV, from the site with its H, with atoms exchanged with their elements and the Fermi level at the valence edge that each member names", "methods_and_checks": ["Plane-wave PAW DFT, with waves that fade out about a cutoff of 510 eV and end at 561, the one k-point (¼, ¼, ¼) and 0.01 eV of Gaussian smearing. The meta-GGA r²SCAN and the screened hybrid HSE06 each relaxed all the atoms, at a fixed lattice. Each cell is a periodic stack of 200 to 350 atoms or so, and a charge's images are corrected for in a model of layered dielectrics. Each charge has the lowest form that a search found near that site with the charge kept at the defect. Where a level lies outside the stack's gap, one of its charges is only metastable, and may lie several eV over a form that gives its carrier to the bands. A layer's band edges are calculated apart, in the same functional on a k-mesh, and lined up by the potential at its inner atoms. They are the bulk material's, and lack a thin layer's confinement, though a monolayer's are those of the lone sheet. A crystal's have r²SCAN's shift from spin–orbit coupling, which nothing else has, and a glass's lie in the tails of its bands. Against 10 measured levels of dangling bonds at Si and SiC under SiO₂, HSE06 was 0.58 eV off on average (28% of the gap). That failed our check, as it did no better between like cases than predicting no change. On Si its +1/0 levels were on average 0.31 eV too low (28%), and its 0/−1 levels 0.13 eV too high (12%). On SiC those of a C adatom over a second-layer C, which may not be the measured centre, were 2.01 eV too high (62%). On the hollow site, which was tried afterwards, its +1/0 level was 0.43 eV too low (13%), and its 0/−1 level 0.92 eV too high (28%). Against 46 measured levels of main-group defects in bulk crystals, placed in the middle of such stacks' channels, HSE06 gave a value for 43, and was 0.13 eV off on average (7% of the gap). That missed our marks, but beat predicting no change between like cases. Against 24 measured levels of transition metals placed likewise, HSE06 was 0.18 eV off on average (13% of the gap). That passed our check. Against 9 measured levels in insulators, which are less surely assigned, HSE06 gave a value for 7, and was 0.54 eV off on average (8% of the insulator's calculated gap), mostly too low. That missed our marks, but beat predicting no change between like cases. Against 36 measured valence offsets at insulators, HSE06 was 0.73 eV off on average (36% of their size), mostly too low. That missed our marks, but beat predicting no change between like cases. HSE06's isotropic hyperfine couplings were a median of 22% from 9 measured ones. That missed our marks, but beat predicting no change between like cases."], "members": [{"member": "0%: a dangling bond on N, backed by three Ga, 1.0 Å into the GaN from interface 2, the N face, (000-1), of GaN under Si₃N₄ (at H162), from the valence edge of GaN", "HSE06": 3.91, "HISS": 4.38, "r²SCAN": 3.27}, {"member": "25%: a dangling bond on N, backed by two Al and one Ga, 1.0 Å into the Al₀.₂₅Ga₀.₇₅N from interface 2, the N face, (000-1), of Al₀.₂₅Ga₀.₇₅N under Si₃N₄ (at H162), from the valence edge of Al₀.₂₅Ga₀.₇₅N", "HSE06": 4.01, "HISS": 4.5, "r²SCAN": 3.37}], "agreement": {"margin": 0.05, "all methods": {"on_each_member's_sign": {"agree": 2, "disagree": 0}, "on_each_pair's_order": {"agree": 1, "disagree": 0}}, "HISS against HSE06": {"on_each_member's_sign": {"agree": 2, "disagree": 0}, "on_each_pair's_order": {"agree": 1, "disagree": 0}, "mean_difference": 0.48, "mean_absolute_difference_as_percent_of_the_mean_size": 12.1, "mean_absolute_difference_in_changes_between_members_as_percent_of_their_mean_size": 20.0}, "r²SCAN against HSE06": {"on_each_member's_sign": {"agree": 2, "disagree": 0}, "on_each_pair's_order": {"agree": 1, "disagree": 0}, "mean_difference": -0.64, "mean_absolute_difference_as_percent_of_the_mean_size": 16.2, "mean_absolute_difference_in_changes_between_members_as_percent_of_their_mean_size": 0.0}}}]}